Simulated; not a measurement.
{"formula": "Tl3FeCl5", "space_group": "I422", "property": "Bader charges", "method": {"name": "r²SCAN+U+rVV10 (U = 2.5 eV on Fe), with Bader's analysis of the density", "program": "our DFT code", "known_error": "In our tests on over 100 crystals, our DFT code's and VASP's mean charges of an element differed by 0.01 e in the median, and by about 0.3 e at most, in perchlorates, where our DFT code's match a calculation with all the electrons."}, "notes": ["A Bader charge is not an oxidation state: in a salt it's usually smaller, and in an alloy it also counts how the atoms share the space.", "Our own script averages the atoms' charges, and gives any maximum of the density on a bond between two like atoms of a non-metal or metalloid to those atoms.", "The values leave out spin–orbit coupling.", "The remaining notes are on the crystal's structure and ground state.", "In our tests on five chlorides and bromides, the gap in r²SCAN with a U was up to 1.5 eV too narrow.", "r²SCAN+U+rVV10 can choose the wrong magnetic order, or give one to a crystal that really has none.", "With a U, an order of the d orbitals can distort a crystal far more than it really does."], "structure": {"cell": {"a": 8.203, "c": 14.691}, "sites": [["Tl", "2a", 0, 0, 0], ["Tl", "2b", 0, 0, 0.5], ["Tl", "8j", 0.155, 0.655, 0.25], ["Fe", "4c", 0, 0.5, 0], ["Cl", "4e", 0, 0, 0.26], ["Cl", "16k", 0.152, 0.3368, 0.0961]], "relaxed_in": "r²SCAN+U+rVV10 (U = 2.5 eV on Fe)", "starting_structure": "a calculated one from the Materials Project"}, "values": {"mean_charges_e": {"Tl": 0.76, "Fe": 1.3, "Cl": -0.72}, "mean_basin_volumes_Å3": {"Tl": 29.2, "Fe": 12.9, "Cl": 29.3}}, "ground_state": {"method": "r²SCAN+U+rVV10", "program": "our DFT code", "energy_above_hull_meV_per_atom": 27, "magnetic_order": "antiferromagnetic"}, "notes_on_the_results": {"notes": ["The remaining notes are on the crystal's structure and ground state.", "The crystal's relaxation began in space group I4/mcm with 18 atoms in the primitive cell, and didn't keep that symmetry."]}, "run_times": {"this_property": ["Our DFT code, r²SCAN+U+rVV10 single point with Bader charges (18 atoms, 75 k-points, spin-polarised): 67 s on 16 vCPUs (AMD EPYC)."]}}